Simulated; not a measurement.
{"property": "binding energies and charge levels of a defect pair", "host": "wurtzite AlN", "formula": "AlN", "space_group": "P6_3mc", "defect": "Be on a site of Al next to Ca on a site of Al", "symbol": "Be_Al–Ca_Al", "method": "The defects' values and the gaps are calculated by DFT, and not measured. The main ones are the hybrid HSE06's, with PBE0's and r²SCAN's beside them where those were obtained. The program is the DFT code (and for some runs version 0.2.0), a plane-wave PAW code, at 420 eV, with one mean-value k-point in each supercell. In every functional the cell is held at r²SCAN's lattice, and the host's sites and the distances between them are r²SCAN's. At each charge r²SCAN relaxed many starts in the small cell (sites, bonds made or broken, spins and random moves), and the best of those in the main cell. HSE06 then relaxed the best few at the charges that might be stable, with further starts where a carrier might settle on one atom. PBE0, whose gap is wider, relaxed HSE06's lowest states again. Charged cells have Kumagai and Oba's correction (Phys. Rev. B 89, 195205), by our own code, with the static permittivity. Band edges are the perfect crystal's in the same functional, a hybrid's from a coarse mesh plus r²SCAN's change to a fine one, and they aren't shifted to the measured gap. As a check of the size, r²SCAN's lowest structures were relaxed again in the large cell. There is no spin–orbit coupling, dispersion term or vibrational energy. Each run's spin is collinear and fixed. Open shells with no net spin were tried only on dangling bonds in a covalent crystal, or where some moments had turned over by themselves. Holes on separate anions were mostly tried only with parallel spins, so their net spin is undecided.", "known_error": "Against 60 measured levels of pairs, most of them in Si and none a deep one in an oxide, this method's HSE06 missed by 0.09 eV on average and by at most 0.42, so close levels or spins may be in the wrong order, and 14 of the 60 came out metastable or at or beyond a band's edge. Against 18 measured binding energies HSE06 missed by 0.21 eV on average and by at most 0.74, nearly always binding too strongly. Other functionals' values weren't checked against measurements. Levels in wide-gap oxides and nitrides are probably less sure, since they move with the share of exact exchange. The large cell moved about 95% of r²SCAN's levels and bindings by 0.09 eV or less, though it tends to move a layered host's further. Searching 61 defects again, with three times the random moves, found a lower state in HSE06 for 5 of them, by 0.2 to 0.5 eV, and at 7 of 183 stable charges.", "definitions": "The two parts are nearest neighbours of their kinds of site, and an interstitial lies beside its partner or on an atom beside it. A binding energy is the separate parts' energy less the pair's, so it's positive where they attract. At a fixed charge the parts share it in the cheapest way that their counted states allow, which may leave a hole (h⁺) or an electron (e⁻) to the crystal. At a given Fermi level each has its own stable charge, and electrons come and go at that level. A neutral defect is the lowest of its neutral state and its charged ones with their carriers given to the crystal, at the band's edge or self-trapped. Each charge has the lowest sites, shape and spin that were found for it, so a level may join states on unlike sites. Levels are thermodynamic. Stable charges, structures and unlabelled values are HSE06's. A level at or just beyond an edge is of a localised state, and may lie inside the real gap, above all where HSE06's is too narrow. Another functional's values are for the same charges, from its own valence band, and may lie outside its own gap. They're left out where no such state was obtained in it, or its lowest isn't counted. A state isn't counted if a carrier has over 30% of its weight spread on the far half of the atoms, so shallow, hydrogen-like levels are missing, and such a donor or acceptor shows as charged across the gap. Nor is one in which the host breaks down at an extreme charge, by joining its anions with more holes than the parts bring or by further atoms leaving their sites, though most that have a milder charge's shape do count, as do most pairs with v_O at +2. Such states weren't searched in full. A state's energy is its cell's less the perfect cell's, with its electrons exchanged at the valence band's top and no reservoir for its atoms. Its nearest atoms are in Å from its middle. An atom's moment is the spin in its share of the cell, which can be a neighbour's dangling bond's. A small v is a vacancy.", "notes_with_values_in_HSE06_unless_they_name_another_method": ["Some of these results are doubtful; see the notes after them."], "band_gap_eV": {"HSE06": 5.6, "PBE0": 6.32, "r2SCAN": 4.88}, "binding_energies": {"at_fixed_charge": [{"reaction": "Be_Al(0) + Ca_Al(+1) + h⁺ → Be_Al–Ca_Al(+2)", "doubt": "Undecided, since in HSE06 it would move by +0.7 eV with the rearranged states that aren't counted.", "binding_eV": {"HSE06": 1.01}}, {"reaction": "Be_Al(0) + Ca_Al(+1) → Be_Al–Ca_Al(+1)", "binding_eV": {"HSE06": 0.93, "PBE0": 0.93, "r2SCAN": 0.43, "r2SCAN_in_the_large_cell": 0.42}}, {"reaction": "Be_Al(0) + Ca_Al(0) → Be_Al–Ca_Al(0)", "binding_eV": {"HSE06": 0.73, "PBE0": 0.73, "r2SCAN": 0.53, "r2SCAN_in_the_large_cell": 0.5}}, {"reaction": "Be_Al(-1) + Ca_Al(0) → Be_Al–Ca_Al(-1)", "binding_eV": {"HSE06": 0.65, "PBE0": 0.65, "r2SCAN": 0.6, "r2SCAN_in_the_large_cell": 0.58}}, {"reaction": "Be_Al(-1) + Ca_Al(-1) → Be_Al–Ca_Al(-2)", "binding_eV": {"HSE06": -0.42, "PBE0": -0.42, "r2SCAN": -0.42, "r2SCAN_in_the_large_cell": -0.41}}], "by_fermi_level_in_HSE06": [{"fermi_level": "the valence band's top", "reaction": "Be_Al(0) + Ca_Al(+1) → Be_Al–Ca_Al(+2) + e⁻", "doubt": "Undecided, since in HSE06 it would move by +0.7 eV with the rearranged states that aren't counted.", "binding_eV": {"HSE06": 1.01}}, {"fermi_level": "mid-gap", "reaction": "Be_Al(-1) + Ca_Al(-1) → Be_Al–Ca_Al(-2)", "binding_eV": {"HSE06": -0.42}}, {"fermi_level": "the conduction band's bottom", "reaction": "Be_Al(-1) + Ca_Al(-1) → Be_Al–Ca_Al(-2)", "binding_eV": {"HSE06": -0.42}}], "between_neutral_defects_in_HSE06": {"binding_eV": {"HSE06": 0.73}, "with_their_carriers_in_the_crystal": []}, "further_apart_in_r2SCAN": {"charge": -2, "about": "Some pairings beyond nearest neighbours, on the nearest pair's kinds of site, each relaxed once at its spin, with no search. A negative energy means that it's bound more strongly.", "pairings": [{"sites_apart_Å": 4.37, "energy_above_the_nearest_pair_eV": {"r2SCAN": -0.06}}, {"sites_apart_Å": 4.37, "energy_above_the_nearest_pair_eV": {"r2SCAN": -0.05}}]}}, "stable_charges_in_HSE06": [2, 1, 0, -1, -2], "charge_transition_levels": [{"transition": "(+2/+1)", "above_valence_band_eV": {"HSE06": 0.08, "PBE0": 0.45}, "below_conduction_band_in_HSE06_eV": 5.51}, {"transition": "(+1/0)", "above_valence_band_eV": {"HSE06": 0.66, "PBE0": 1.04, "r2SCAN": -0.06, "r2SCAN_in_the_large_cell": -0.02}, "below_conduction_band_in_HSE06_eV": 4.93}, {"transition": "(0/-1)", "above_valence_band_eV": {"HSE06": 1.09, "PBE0": 1.47, "r2SCAN": 0.44, "r2SCAN_in_the_large_cell": 0.43}, "below_conduction_band_in_HSE06_eV": 4.51}, {"transition": "(-1/-2)", "above_valence_band_eV": {"HSE06": 2.1, "PBE0": 2.47, "r2SCAN": 1.62, "r2SCAN_in_the_large_cell": 1.57}, "below_conduction_band_in_HSE06_eV": 3.5}], "parts_alone": {"Be_Al": {"stable_charges_in_HSE06": [0, -1], "charge_transition_levels": [{"transition": "(0/-1)", "above_valence_band_eV": {"HSE06": 1.01, "PBE0": 1.39, "r2SCAN": 0.52, "r2SCAN_in_the_large_cell": 0.52}, "below_conduction_band_in_HSE06_eV": 4.58}]}, "Ca_Al": {"stable_charges_in_HSE06": [1, 0, -1], "charge_transition_levels": [{"transition": "(+1/0)", "above_valence_band_eV": {"HSE06": 0.46, "PBE0": 0.83, "r2SCAN": 0.04, "r2SCAN_in_the_large_cell": 0.06}, "below_conduction_band_in_HSE06_eV": 5.14}, {"transition": "(0/-1)", "above_valence_band_eV": {"HSE06": 1.03, "PBE0": 1.4, "r2SCAN": 0.59, "r2SCAN_in_the_large_cell": 0.57}, "below_conduction_band_in_HSE06_eV": 4.57}]}}, "states": [{"method": "HSE06", "charge": 3, "stable_for_fermi_levels_eV": null, "net_spin_μB": 3, "structure": "One Be lies 0.45 Å from a 4-fold site of Al, with 3 N at 1.66 to 1.70 Å. One Ca lies on a 4-fold site of Al, with 5 N at 2.21 to 2.80 Å. Those two atoms are 3.18 Å apart. Its largest moments, in μB, are -0.76 on N, 0.73 on N, 0.73 on N, 0.72 on N, 0.69 on N and 0.21 on Ca. With opposed moments it may be a broken-symmetry stand-in, in which case the true spin state and the gaps to other spins may differ.", "energy_eV": {"HSE06": -826.472}, "of_which_Kumagai_Oba_correction_eV": 1.783}, {"method": "HSE06", "charge": 2, "stable_for_fermi_levels_eV": [0.0, 0.08], "net_spin_μB": 2, "structure": "One N lies between the sites, with 1 N at 1.42 Å, 1 Be at 1.62 Å and 1 Ca at 2.37 Å. One Be lies 0.56 Å from a 4-fold site of Al, with 3 N at 1.62 to 1.65 Å. One Ca lies 0.42 Å from a 4-fold site of Al, with 5 N at 2.18 to 2.83 Å. A 4-fold site of N is empty, 1.51 Å from the N, 2.23 Å from the Be and 1.49 Å from the Ca. Of the host's other atoms, these have drawn together: Al–N from 3.08 to 2.12 Å. Its largest moments, in μB, are 0.76 on N, 0.65 on N and 0.16 on N.", "energy_eV": {"HSE06": -827.807}, "of_which_Kumagai_Oba_correction_eV": 0.819, "nearest_atoms": ["N -0.50 -0.31 0.74", "Be -0.26 -1.61 -0.21", "Ca 1.02 1.31 -0.09", "N -0.35 -0.96 1.99", "N 1.27 -2.11 -0.49", "N -1.79 -2.15 -0.49", "Al -1.99 1.46 0.40", "N 3.00 0.51 -0.53", "N 1.26 1.56 2.17", "Al -0.29 0.78 2.78", "N 1.30 3.59 -0.53", "Al -0.26 0.59 -3.12"], "next_state_found": {"method": "HSE06", "higher_by_eV": {"HSE06": 0.65}, "net_spin_μB": 4, "structure": "One Be lies 0.45 Å from a 4-fold site of Al, with 3 N at 1.66 to 1.70 Å. One Ca lies on a 4-fold site of Al, with 5 N at 2.21 to 2.78 Å. Those two atoms are 3.17 Å apart. Its largest moments, in μB, are 0.77 on N, 0.77 on N, 0.75 on N, 0.74 on N and 0.16 on Ca."}}, {"method": "HSE06", "charge": 1, "stable_for_fermi_levels_eV": [0.08, 0.66], "net_spin_μB": 1, "structure": "One Be lies 0.37 Å from a 4-fold site of Al, with 4 N at 1.64 to 1.94 Å. One Ca lies 0.35 Å from a 4-fold site of Al, with 5 N at 2.19 to 2.87 Å. Those two atoms are 2.95 Å apart. Of the host's other atoms, these have drawn together: N–N from 3.11 to 1.40 Å. Of the host's other atoms, these have drawn apart: Al–N from 1.89 to 3.12 Å. Its largest moments, in μB, are 0.41 on N and 0.35 on N.", "energy_eV": {"HSE06": -827.722}, "of_which_Kumagai_Oba_correction_eV": 0.196, "nearest_atoms": ["Be -0.53 -1.36 0.17", "Ca 0.53 1.36 -0.17", "N 0.77 -2.01 -0.60", "N -0.72 -1.15 1.80", "N -2.11 -1.19 -0.80", "N -1.43 0.04 -0.83", "N 2.50 0.54 -0.68", "N 0.79 3.51 -0.68", "N 0.78 1.53 2.07"], "next_state_found": {"method": "HSE06", "higher_by_eV": {"HSE06": 0.15}, "net_spin_μB": 1, "structure": "One Be lies on a 4-fold site of Al, with 4 N at 1.72 to 1.74 Å. One Ca lies 0.38 Å from a 4-fold site of Al, with 5 N at 2.18 to 2.82 Å. Those two atoms are 2.88 Å apart. Of the host's other atoms, these have drawn together: N–N from 3.11 to 1.61 Å. Of the host's other atoms, these have drawn apart: N–Al from 1.89 to 2.72 Å. Its largest moments, in μB, are 0.73 on N."}}, {"method": "HSE06", "charge": 0, "stable_for_fermi_levels_eV": [0.66, 1.09], "net_spin_μB": 0, "structure": "One Be lies on a 4-fold site of Al, with 4 N at 1.72 to 1.75 Å. One Ca lies 0.34 Å from a 4-fold site of Al, with 5 N at 2.20 to 2.84 Å. Those two atoms are 2.90 Å apart. Of the host's other atoms, these have drawn together: N–N from 3.11 to 1.62 Å. Of the host's other atoms, these have drawn apart: N–Al from 1.89 to 2.71 Å.", "energy_eV": {"HSE06": -827.058}, "of_which_Kumagai_Oba_correction_eV": 0, "nearest_atoms": ["Be 1.44 0.15 0.14", "Ca -1.44 -0.15 -0.14", "N 0.68 -1.12 -0.74", "N 1.37 1.72 -0.57", "N 1.37 -0.01 1.87", "N 2.29 -1.10 -0.73", "N -1.72 1.97 -0.66", "N -3.44 -1.03 -0.66", "N -1.71 -0.05 2.09"], "next_state_found": {"method": "HSE06", "higher_by_eV": {"HSE06": 0.2}, "net_spin_μB": 2, "structure": "One Ca lies on a 4-fold site of Al, with 5 N at 2.20 to 2.88 Å. One Be lies on a 4-fold site of Al, with 4 N at 1.79 to 1.83 Å. Those two atoms are 3.06 Å apart. Its largest moments, in μB, are 0.76 on N, 0.75 on N, 0.11 on Ca and 0.10 on N."}}, {"method": "HSE06", "charge": -1, "stable_for_fermi_levels_eV": [1.09, 2.1], "net_spin_μB": 1, "structure": "One Be lies on a 4-fold site of Al, with 4 N at 1.78 to 1.82 Å. One Ca lies on a 4-fold site of Al, with 5 N at 2.18 to 2.92 Å. Those two atoms are 3.05 Å apart. Its largest moments, in μB, are 0.75 on N and 0.11 on N.", "energy_eV": {"HSE06": -825.965}, "of_which_Kumagai_Oba_correction_eV": 0.175, "nearest_atoms": ["Be 1.52 0.03 0.07", "Ca -1.52 -0.03 -0.07", "N 0.33 -1.06 -0.69", "N 2.94 -0.88 -0.56", "N 1.42 0.00 1.87", "N 1.41 1.74 -0.55", "N -1.68 2.06 -0.65", "N -3.43 -1.00 -0.64", "N -1.67 0.00 2.16"], "next_state_found": {"method": "HSE06", "higher_by_eV": {"HSE06": 0.1}, "net_spin_μB": 1, "structure": "One Be lies on a 4-fold site of Al, with 4 N at 1.79 to 1.86 Å. One Ca lies on a 4-fold site of Al, with 5 N at 2.18 to 2.80 Å. Those two atoms are 2.97 Å apart. Its largest moments, in μB, are 0.78 on N."}}, {"method": "HSE06", "charge": -2, "stable_for_fermi_levels_eV": [2.1, 5.6], "net_spin_μB": 0, "structure": "One Be lies on a 4-fold site of Al, with 4 N at 1.76 to 1.88 Å. One Ca lies on a 4-fold site of Al, with 4 N at 2.19 to 2.24 Å. Those two atoms are 3.04 Å apart.", "energy_eV": {"HSE06": -823.868}, "of_which_Kumagai_Oba_correction_eV": 0.757, "nearest_atoms": ["Be -0.74 0.43 1.26", "Ca 0.74 -0.43 -1.26", "N 0.76 -0.44 0.98", "N -0.80 0.47 3.05", "N -2.25 -0.44 0.56", "N -0.75 2.18 0.56", "N -1.01 0.59 -2.07", "N 2.57 0.56 -2.03", "N 0.80 -2.51 -2.03"], "next_state_found": {"method": "HSE06", "higher_by_eV": {"HSE06": 0.05}, "net_spin_μB": 0, "structure": "One Be lies on a 4-fold site of Al, with 4 N at 1.70 to 2.01 Å. One Ca lies on a 4-fold site of Al, with 5 N at 2.17 to 2.83 Å. Those two atoms are 2.96 Å apart."}}], "search": {"charges_tried": [-4, -3, -2, -1, 0, 1, 2, 3, 4], "r2SCAN_relaxations_in_the_small_cell": 565, "r2SCAN_relaxations_in_the_main_cell": 71, "HSE06_relaxations": 57}, "host_crystal": {"lattice": "relaxed in r²SCAN", "primitive_cell_Å": ["3.1066 0.0000 0.0000", "-1.5533 2.6904 0.0000", "0.0000 0.0000 4.9785"], "atoms_Å": ["Al 0.0000 1.7936 0.0010", "Al 1.5533 0.8968 2.4902", "N 0.0000 1.7936 1.9008", "N 1.5533 0.8968 4.3900"], "static_permittivity_in_r2SCAN_xx_yy_zz": [7.7, 7.7, 9.1], "supercells": {"small": {"atoms": 72, "nearest_image_Å": 9.6}, "main": {"atoms": 160, "nearest_image_Å": 12.4, "matrix": [[-4, 0, 0], [1, -2, 2], [2, 5, 0]], "k_point": [0.188, 0.145, 0.25]}, "large": {"atoms": 320, "nearest_image_Å": 15.9}}}, "notes_on_the_results": {"notes_with_values_in_HSE06_unless_they_name_another_method": ["Be_Al–Ca_Al(+2) has more of the host's atoms off their sites than at -2, so its further carriers may be held by the rearranged host as much as by the defect.", "Be_Al–Ca_Al(+1) has more bonds between the host's anions than at -2, so its further holes may be held by the rearranged host as much as by the defect.", "Be_Al–Ca_Al(+2) has a state in which atoms of the host have joined or left their sites to take the further holes, which isn't counted. It would lie under the less positive charges for a Fermi level below 0.72 eV. The state that is given lies 0.69 eV above it.", "Be_Al–Ca_Al(+3) has a state in which atoms of the host have joined or left their sites to take the further holes, which isn't counted. It would lie under the less positive charges for a Fermi level below 0.27 eV.", "Be_Al–Ca_Al(+4) has a state in which atoms of the host have joined or left their sites to take the further holes, which isn't counted. It would lie under the less positive charges for a Fermi level below 0.14 eV."]}, "run_times": ["search of many r²SCAN relaxations, four at a time, in the small cell, 13 runs (72 atoms): 429 to 1,653 s each on 16 vCPUs (AMD EPYC).", "r²SCAN relaxation, in the main cell, 75 runs: 26 to 685 s each on 8 vCPUs (AMD EPYC, Intel Xeon).", "HSE06 band edges, in the primitive cell (4 atoms): 8 s on 32 vCPUs (AMD EPYC).", "r²SCAN band edges, in the primitive cell, 2 runs (4 atoms): 6 to 10 s each on 32 vCPUs (AMD EPYC).", "HSE06 relaxation, in the main cell, 58 runs: 5 to 105 s each on one H100.", "r²SCAN relaxation, in the large cell: 29 s on 32 vCPUs (AMD EPYC).", "r²SCAN relaxation, in the large cell, 5 runs: 4 to 7 s each on one H100.", "PBE0 relaxation, in the main cell, 6 runs: 4 to 7 s each on one H100.", "PBE0 band edges, in the primitive cell (4 atoms): 9 s on 32 vCPUs (AMD EPYC)."]}